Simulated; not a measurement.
{"material": "AlN with Sr on 25% of the cation sites and Ge on 25% of the cation sites, stress-free", "series": ["AlN with 12 X on cation sites and 12 Ge on cation sites, in a cell of 48 formula units, stress-free: the element X changes", "AlN with 12 Sr on cation sites and 12 X on cation sites, in a cell of 48 formula units, stress-free: the element X changes", "AlN with n Sr on cation sites and n Ge on cation sites, in a cell of 48 formula units, stress-free: the number n changes"], "method": "Plane-wave PAW DFT in our DFT code, with static nuclei, in a neutral periodic cell of 48 formula units, Al24Sr12Ge12N48. Structures were searched with the learned potential PET-MAD, which also proposed the steps, and relaxed on r²SCAN+rVV10's forces at the k-point (¼, ¼, ¼). Values in r²SCAN, PBEsol and LDA are each relaxed again in that functional, on its own lattice, and HSE06's are single points on the r²SCAN+rVV10 structures. Energies, gaps and charges are taken on four k-points that include Γ, after a search for lower electronic states, which also tries spin in the main method, and in the others if the gap is narrow. A gap is between the last filled and the first empty level there, a defect's included. The smooth cutoff is centred at 570 eV, or 510 eV in HSE06. The cell's size and c/a are free, and it keeps its hexagonal or cubic shape. The cations are in one fixed quasi-random arrangement. Coordinations are Hoppe's effective ones, with their weighted bond lengths. The layered structure is the wurtzite's own cell, relaxed with each column's mean buckling held at zero, so it needn't be a minimum. Rock salt and zinc blende have a quasi-random arrangement of their own. Two cells' levels are lined up by the mean electrostatic potential at their N atoms. There is no vibrational, surface or interface energy.", "known_errors": ["The checks against measurements give mean differences, for r²SCAN+rVV10 unless another method is named. Our marks were set beforehand. A value's is in brackets, and changes between compositions or stresses have to be within 50% of their size, with 80% going the right way.", "The lattice constant a, against AlScN and GaScN films: 0.8% off on 13 values (mark 1%); the changes are 31% off; 9 of 9 go the right way. This met our marks.", "The ratio c/a, against AlScN, AlBN, GaScN and ZnMgO films: 0.9% off on 20 values (mark 1.5%); the changes are 33% off; 12 of 12 go the right way. This met our marks.", "The HSE06 gap, against AlScN, AlBN, AlYN and ZnMgO films: 12% off on 13 values (mark 10%); the changes are 39% off; 7 of 8 go the right way. This missed our marks.", "The dopant's share past which rock salt is lower than wurtzite, against where it first appears in films: 33% off on 4 values (mark 25%). This missed our marks. It's 49% against 35 to 40% in AlScN, 37% against 58% in ZnMgO, and 19% against 30% in AlCrN.", "Other dopants weren't checked, nor the effects of vacancies or strain.", "VASP's r²SCAN+rVV10 differs by 1% on 7 energies (of 339 meV per formula unit on average).", "In undoped crystals, on 33 energies (of 350 meV per formula unit on average), the differences from the RPA are 3% for r²SCAN+rVV10, 5% for r²SCAN, 9% for PBEsol, 6% for LDA and 4% for HSE06.", "A doped cell's stress-free phases are searched twice, the second time harder. So a lower form may remain.", "Another quasi-random arrangement of the dopants changed 36 energies between phases by 5% on average, and 27 meV per formula unit at most."], "doubts": ["Some of these results are doubtful; see the notes after them."], "energy_over_the_wurtzite_phase_meV_per_formula_unit": {"zinc blende": {"r²SCAN+rVV10": 127.0, "r²SCAN": 127.0, "LDA": 115.0, "HSE06": 128.9, "methods_agree_on_the_sign": "yes among these, but there is no value in PBEsol"}}, "lowest_of_these": {"r²SCAN+rVV10": "wurtzite", "r²SCAN": "wurtzite", "PBEsol": "wurtzite", "LDA": "wurtzite", "HSE06": "wurtzite"}, "changes": {"from": "AlN, stress-free", "the zinc blende phase's energy over the wurtzite phase's, in meV per formula unit": {"r²SCAN+rVV10": 79.1, "r²SCAN": 78.7, "LDA": 69.9, "HSE06": 76.6, "methods_agree_on_the_sign": "yes among these, but there is no value in PBEsol"}, "the wurtzite phase's gap, in eV": {"r²SCAN+rVV10": -3.69, "r²SCAN": -3.69, "PBEsol": -3.3, "LDA": -3.46, "HSE06": -3.64, "methods_agree_on_the_sign": "yes"}, "the wurtzite phase's last filled and first empty levels, in eV": {"HSE06": [1.75, -1.89]}}, "phases": {"wurtzite": {"search": "PET-MAD relaxed 27 starts, of which 0 kept this phase, and r²SCAN+rVV10 refined 2.", "r²SCAN+rVV10": {"a_A": 3.341, "c_A": 5.255, "c_over_a": 1.573, "mean_u": 0.3877, "least_and_most_buckling_of_a_column_A": [0.03, 0.89], "volume_per_cation_site_A3": 25.41, "by_element": {"Al": {"coordination": 3.8, "bond_A": 1.91, "bader_charge_e": 2.48}, "Sr": {"coordination": 4.3, "bond_A": 2.452, "bader_charge_e": 1.44}, "Ge": {"coordination": 3.7, "bond_A": 1.879, "bader_charge_e": 1.98}, "N": {"coordination": 3.0, "bond_A": 1.905, "bader_charge_e": -2.1}}}, "r²SCAN": {"a_A": 3.349, "c_A": 5.268}, "PBEsol": {"a_A": 3.346, "c_A": 5.256}, "LDA": {"a_A": 3.317, "c_A": 5.21}, "gap_eV": {"r²SCAN+rVV10": 1.2, "r²SCAN": 1.21, "PBEsol": 0.81, "LDA": 0.96, "HSE06": 1.99}}, "layered hexagonal (held flat)": {"not_found": "In r²SCAN+rVV10 it distorted past our own limit of 0.40 Å rms. It ended 0.43 Å rms from that lattice's sites. That end lies at +337.4 meV per formula unit from the wurtzite phase."}, "rock salt": {"search": "PET-MAD relaxed 27 starts, of which 0 kept this phase, and r²SCAN+rVV10 refined 2.", "not_found": "In r²SCAN+rVV10 it distorted past our own limit of 0.40 Å rms. It ended 1.04 Å rms from that lattice's sites. That end lies at +200.8 meV per formula unit from the wurtzite phase."}, "zinc blende": {"search": "PET-MAD relaxed 51 starts, of which 51 kept this phase, and r²SCAN+rVV10 refined 3.", "r²SCAN+rVV10": {"a_A": 4.67, "volume_per_cation_site_A3": 25.47, "by_element": {"Al": {"coordination": 3.7, "bond_A": 1.906, "bader_charge_e": 2.47}, "Ge": {"coordination": 3.8, "bond_A": 1.892, "bader_charge_e": 1.96}, "Sr": {"coordination": 4.0, "bond_A": 2.403, "bader_charge_e": 1.43}, "N": {"coordination": 3.0, "bond_A": 1.906, "bader_charge_e": -2.08}}}, "r²SCAN": {"a_A": 4.683}, "LDA": {"a_A": 4.626}, "gap_eV": {"r²SCAN+rVV10": 0.92, "r²SCAN": 0.91, "LDA": 0.94, "HSE06": 1.67}, "last_filled_and_first_empty_levels'_shifts_from_the_wurtzite_phase_eV": {"HSE06": [0.19, -0.13]}}}, "r²SCAN+rVV10_structure_of_the_wurtzite_phase": {"cell_A": [[10.024, 0.0, 0.0], [0.0, 11.575, 0.0], [0.0, 0.0, 10.511]], "fractional_positions": {"Al": "0.0019 0.9920 0.9997; 0.1671 0.2517 0.9981; 0.9823 0.0082 0.5048; 0.1292 0.2542 0.5109; 0.9741 0.1732 0.7536; 0.1346 0.4020 0.7425; 0.9821 0.6624 0.2547; 0.9949 0.5041 0.5093; 0.9967 0.6546 0.7405; 0.3384 0.1807 0.2616; 0.5140 0.4258 0.2286; 0.5218 0.2552 0.4919; 0.5126 0.9345 0.2698; 0.5267 0.9040 0.7547; 0.8214 0.2709 0.9864; 0.6805 0.0005 0.5039; 0.8349 0.2512 0.5088; 0.6717 0.1660 0.7394; 0.8310 0.4235 0.7394; 0.6714 0.5033 0.0147; 0.8201 0.9178 0.2692; 0.6654 0.5023 0.4997; 0.8353 0.7550 0.4981; 0.6768 0.6642 0.7372", "Sr": "0.9867 0.1678 0.2257; 0.1643 0.4307 0.2440; 0.1594 0.9141 0.2413; 0.1436 0.9044 0.7562; 0.3659 0.0026 0.9888; 0.3392 0.0081 0.5031; 0.3284 0.1745 0.7288; 0.5305 0.3953 0.7791; 0.3254 0.4938 0.9917; 0.3463 0.6488 0.7213; 0.7147 0.0167 0.0031; 0.8245 0.7525 0.9951", "Ge": "0.9876 0.4983 0.9873; 0.1696 0.7431 0.0130; 0.1460 0.7551 0.5009; 0.5071 0.2567 0.0211; 0.5036 0.7425 0.9927; 0.3418 0.6692 0.2646; 0.3266 0.4064 0.5144; 0.5162 0.7634 0.5014; 0.6645 0.1719 0.2607; 0.8198 0.4276 0.2511; 0.6645 0.6758 0.2632; 0.8391 0.9231 0.7340", "N": "0.9397 0.9762 0.1607; 0.1988 0.2387 0.1698; 0.9861 0.1678 0.4532; 0.1428 0.4145 0.4663; 0.9610 0.0285 0.6747; 0.1116 0.2541 0.6860; 0.9869 0.1676 0.9478; 0.1173 0.3995 0.9315; 0.9521 0.5167 0.1685; 0.1611 0.6982 0.1910; 0.9906 0.6599 0.4357; 0.1251 0.9087 0.4756; 0.9866 0.4983 0.6892; 0.1395 0.7155 0.6633; 0.0332 0.6474 0.9250; 0.1559 0.8993 0.9974; 0.3667 0.0236 0.2489; 0.5080 0.2490 0.2124; 0.3246 0.2353 0.4523; 0.5131 0.4155 0.4408; 0.3663 0.9699 0.7379; 0.5367 0.2276 0.6554; 0.3486 0.2267 0.9446; 0.5328 0.4088 0.0332; 0.3731 0.5246 0.2226; 0.5085 0.7589 0.1941; 0.3349 0.7182 0.4360; 0.5438 0.9069 0.4407; 0.3115 0.4390 0.6858; 0.5448 0.7583 0.6708; 0.3335 0.6990 0.9538; 0.5645 0.8755 0.9302; 0.6682 0.0141 0.2293; 0.7891 0.2826 0.1729; 0.6799 0.1710 0.4377; 0.8317 0.4204 0.4335; 0.6774 0.9996 0.6912; 0.8218 0.2623 0.6938; 0.6587 0.2076 0.9214; 0.8237 0.4319 0.9309; 0.6737 0.5220 0.2040; 0.8207 0.7534 0.2321; 0.6614 0.6660 0.4414; 0.8328 0.9168 0.4501; 0.6958 0.5166 0.6710; 0.8391 0.7510 0.6872; 0.6237 0.6323 0.9192; 0.8898 0.9180 0.8940"}}, "notes_on_the_results": {"doubts": ["In PBEsol, the zinc blende phase distorted past our own limit of 0.40 Å rms. It ended 0.40 Å rms from that lattice's sites."]}, "run_times": ["one phase's search with PET-MAD, and its r²SCAN+rVV10 relaxations in our DFT code, 6 runs (96 atoms): 219 to 1,078 s each on 8 vCPUs (AMD EPYC, AMD EPYC 9755, Intel Xeon).", "one route's r²SCAN+rVV10 relaxations and elastic bands in our DFT code, with starts and steps from PET-MAD (96 atoms): 1,356 s on 8 vCPUs (AMD EPYC 9755).", "r²SCAN+rVV10 single points in our DFT code, with a search for lower electronic states and Bader charges (96 atoms): 432 s on 8 vCPUs (AMD EPYC 9755).", "the phases, bands and saddle relaxed again in r²SCAN, in our DFT code, with steps from PET-MAD (96 atoms): 88 s on 8 vCPUs (AMD EPYC 9755).", "r²SCAN single points in our DFT code, with a search for lower electronic states (96 atoms): 47 s on 8 vCPUs (AMD EPYC 9755).", "the phases, bands and saddle relaxed again in PBEsol, in our DFT code, with steps from PET-MAD (96 atoms): 122 s on 8 vCPUs (AMD EPYC 9755).", "PBEsol single points in our DFT code, with a search for lower electronic states (96 atoms): 17 s on 8 vCPUs (AMD EPYC 9755).", "the phases, bands and saddle relaxed again in LDA, in our DFT code, with steps from PET-MAD (96 atoms): 93 s on 8 vCPUs (AMD EPYC 9755).", "LDA single points in our DFT code, with a search for lower electronic states (96 atoms): 30 s on 8 vCPUs (AMD EPYC 9755).", "HSE06 single points in our DFT code, with a search for lower electronic states (96 atoms): 46 s on one H100."]}